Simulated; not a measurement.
{"formula": "Ba2BiAlSe5", "space_group": "Cmc2_1", "property": "infrared spectrum", "method": {"name": "r²SCAN+rVV10, from the harmonic vibrations at Γ and the Born charges, with the response to a field in r²SCAN", "program": "dft", "known_error": "In our tests of r²SCAN on 200 measured infrared and Raman lines of 41 crystals, half of the frequencies were within 1.6% and nine in ten within 7%, soft ones worst, but no intensity was compared with a measurement."}, "notes": ["By symmetry, the optical modes are 9A2, seen in Raman spectra alone; and 17A1 + 8B1 + 17B2, seen in both Raman and infrared spectra.", "Only a few kinds of bond are examined in naming a mode's motion, so it may also stretch others.", "The lines are at their harmonic, transverse frequencies. Stability away from Γ wasn't calculated. Intensities are areas, averaged over directions and for a mole of the formula as it's written. A relative one has the largest as 100, and is null where symmetry forbids the line. Brackets give the direction of the field that is absorbed. Only the main shares of the kinetic energy are given.", "r²SCAN can greatly overstate the polar distortion of a salt of Pb or Bi, and the frequencies and the static permittivity may then be well off.", "The values leave out spin–orbit coupling.", "The remaining notes are on the crystal's structure and ground state.", "Without spin–orbit coupling, the gap in r²SCAN+rVV10 of a compound of Pb, Bi or Po can be far wider than the real one, as it is in PbTe and Bi₂Te₃.", "With spin–orbit coupling a gap in r²SCAN+rVV10 is usually too narrow, so it needn't be nearer the real one than the gap without."], "values": {"infrared_active_lines": 42, "strongest_line_cm-1": 253, "its_intensity_km_per_mol": 420, "total_intensity_km_per_mol": 2489, "highest_polar_longitudinal_frequency_cm-1": 397, "lines": [{"frequency_cm-1": 27, "symmetry": "A1 (∥ c)", "relative_intensity": 0, "raman_active": true, "kinetic_energy": "Se 60%, Bi 28%"}, {"frequency_cm-1": 39, "symmetry": "A2", "relative_intensity": null, "raman_active": true, "kinetic_energy": "Bi 83%, Se 16%"}, {"frequency_cm-1": 40, "symmetry": "B2 (∥ b)", "relative_intensity": 0, "raman_active": true, "kinetic_energy": "Bi 38%, Ba 33%, Se 28%"}, {"frequency_cm-1": 40, "symmetry": "A1 (∥ c)", "relative_intensity": 0, "raman_active": true, "kinetic_energy": "Ba 60%, Se 35%"}, {"frequency_cm-1": 49, "symmetry": "B2 (∥ b)", "relative_intensity": 14, "raman_active": true, "kinetic_energy": "Se 68%, Ba 24%"}, {"frequency_cm-1": 51, "symmetry": "B1 (∥ a)", "relative_intensity": 16, "raman_active": true, "kinetic_energy": "Bi 68%, Ba 20%"}, {"frequency_cm-1": 58, "symmetry": "A2", "relative_intensity": null, "raman_active": true, "kinetic_energy": "Ba 59%, Se 36%"}, {"frequency_cm-1": 62, "symmetry": "A1 (∥ c)", "relative_intensity": 1, "raman_active": true, "kinetic_energy": "Se 48%, Bi 30%, Ba 21%"}, {"frequency_cm-1": 62, "symmetry": "A2", "relative_intensity": null, "raman_active": true, "kinetic_energy": "Ba 69%, Se 31%"}, {"frequency_cm-1": 63, "symmetry": "B2 (∥ b)", "relative_intensity": 0, "raman_active": true, "kinetic_energy": "Ba 54%, Se 29%, Bi 17%"}, {"frequency_cm-1": 64, "symmetry": "A1 (∥ c)", "relative_intensity": 18, "raman_active": true, "kinetic_energy": "Se 56%, Ba 30%"}, {"frequency_cm-1": 72, "symmetry": "A1 (∥ c)", "relative_intensity": 0, "raman_active": true, "kinetic_energy": "Se 38%, Ba 37%, Bi 20%"}, {"frequency_cm-1": 74, "symmetry": "B2 (∥ b)", "relative_intensity": 1, "raman_active": true, "kinetic_energy": "Se 43%, Ba 34%, Bi 18%"}, {"frequency_cm-1": 76, "symmetry": "B1 (∥ a)", "relative_intensity": 57, "raman_active": true, "kinetic_energy": "Se 68%, Ba 20%"}, {"frequency_cm-1": 78, "symmetry": "A2", "relative_intensity": null, "raman_active": true, "kinetic_energy": "Se 68%"}, {"frequency_cm-1": 81, "symmetry": "B2 (∥ b)", "relative_intensity": 16, "raman_active": true, "kinetic_energy": "Se 49%, Bi 25%, Ba 20%"}, {"frequency_cm-1": 83, "symmetry": "B1 (∥ a)", "relative_intensity": 0, "raman_active": true, "kinetic_energy": "Ba 89%"}, {"frequency_cm-1": 86, "symmetry": "B2 (∥ b)", "relative_intensity": 1, "raman_active": true, "kinetic_energy": "Ba 54%, Se 33%"}, {"frequency_cm-1": 89, "symmetry": "B1 (∥ a)", "relative_intensity": 25, "raman_active": true, "kinetic_energy": "Se 85%"}, {"frequency_cm-1": 90, "symmetry": "A1 (∥ c)", "relative_intensity": 3, "raman_active": true, "kinetic_energy": "Ba 69%, Se 26%"}, {"frequency_cm-1": 99, "symmetry": "A2", "relative_intensity": null, "raman_active": true, "kinetic_energy": "Se 78%"}, {"frequency_cm-1": 106, "symmetry": "B2 (∥ b)", "relative_intensity": 0, "raman_active": true, "kinetic_energy": "Ba 58%, Se 36%"}, {"frequency_cm-1": 109, "symmetry": "A1 (∥ c)", "relative_intensity": 4, "raman_active": true, "kinetic_energy": "Ba 62%, Se 25%"}, {"frequency_cm-1": 113, "symmetry": "B2 (∥ b)", "relative_intensity": 5, "raman_active": true, "kinetic_energy": "Se 82%"}, {"frequency_cm-1": 115, "symmetry": "A1 (∥ c)", "relative_intensity": 2, "raman_active": true, "kinetic_energy": "Se 78%"}, {"frequency_cm-1": 117, "symmetry": "B1 (∥ a)", "relative_intensity": 0, "raman_active": true, "kinetic_energy": "Se 96%"}, {"frequency_cm-1": 118, "symmetry": "A1 (∥ c)", "relative_intensity": 0, "raman_active": true, "kinetic_energy": "Se 62%, Ba 19%, Bi 18%"}, {"frequency_cm-1": 120, "symmetry": "B2 (∥ b)", "relative_intensity": 2, "raman_active": true, "kinetic_energy": "Se 65%, Ba 25%"}, {"frequency_cm-1": 123, "symmetry": "A2", "relative_intensity": null, "raman_active": true, "kinetic_energy": "Se 75%, Ba 24%"}, {"frequency_cm-1": 126, "symmetry": "A2", "relative_intensity": null, "raman_active": true, "kinetic_energy": "Se 87%"}, {"frequency_cm-1": 130, "symmetry": "B2 (∥ b)", "relative_intensity": 25, "raman_active": true, "kinetic_energy": "Se 80%"}, {"frequency_cm-1": 131, "symmetry": "A1 (∥ c)", "relative_intensity": 24, "raman_active": true, "kinetic_energy": "Se 61%, Bi 23%, Ba 15%"}, {"frequency_cm-1": 133, "symmetry": "B1 (∥ a)", "relative_intensity": 42, "raman_active": true, "kinetic_energy": "Se 72%, Ba 27%"}, {"frequency_cm-1": 139, "symmetry": "B1 (∥ a)", "relative_intensity": 24, "raman_active": true, "kinetic_energy": "Se 94%"}, {"frequency_cm-1": 140, "symmetry": "A2", "relative_intensity": null, "raman_active": true, "kinetic_energy": "Se 88%"}, {"frequency_cm-1": 144, "symmetry": "A1 (∥ c)", "relative_intensity": 37, "raman_active": true, "kinetic_energy": "Se 75%, Ba 24%"}, {"frequency_cm-1": 146, "symmetry": "B2 (∥ b)", "relative_intensity": 33, "raman_active": true, "kinetic_energy": "Se 77%, Ba 19%"}, {"frequency_cm-1": 153, "symmetry": "A1 (∥ c)", "relative_intensity": 0, "raman_active": true, "kinetic_energy": "Se 94%"}, {"frequency_cm-1": 156, "symmetry": "A1 (∥ c)", "relative_intensity": 12, "raman_active": true, "kinetic_energy": "Se 84%, Bi 16%"}, {"frequency_cm-1": 159, "symmetry": "B2 (∥ b)", "relative_intensity": 0, "raman_active": true, "kinetic_energy": "Se 79%"}, {"frequency_cm-1": 173, "symmetry": "B2 (∥ b)", "relative_intensity": 14, "raman_active": true, "kinetic_energy": "Se 85%"}, {"frequency_cm-1": 173, "symmetry": "B2 (∥ b)", "relative_intensity": 4, "raman_active": true, "kinetic_energy": "Se 75%, Bi 19%"}, {"frequency_cm-1": 173, "symmetry": "A1 (∥ c)", "relative_intensity": 0, "raman_active": true, "kinetic_energy": "Se 86%"}, {"frequency_cm-1": 181, "symmetry": "A1 (∥ c)", "relative_intensity": 2, "raman_active": true, "kinetic_energy": "Se 97%"}, {"frequency_cm-1": 181, "symmetry": "B2 (∥ b)", "relative_intensity": 0, "raman_active": true, "kinetic_energy": "Se 95%"}, {"frequency_cm-1": 252, "symmetry": "A2", "relative_intensity": null, "raman_active": true, "kinetic_energy": "Al 80%, Se 20%", "motion": "stretches Al–Se"}, {"frequency_cm-1": 253, "symmetry": "B1 (∥ a)", "relative_intensity": 100, "raman_active": true, "kinetic_energy": "Al 80%, Se 20%", "motion": "stretches Al–Se"}, {"frequency_cm-1": 330, "symmetry": "B2 (∥ b)", "relative_intensity": 60, "raman_active": true, "kinetic_energy": "Al 83%, Se 16%", "motion": "stretches Al–Se"}, {"frequency_cm-1": 336, "symmetry": "A1 (∥ c)", "relative_intensity": 0, "raman_active": true, "kinetic_energy": "Al 83%, Se 16%", "motion": "stretches Al–Se"}, {"frequency_cm-1": 386, "symmetry": "A1 (∥ c)", "relative_intensity": 40, "raman_active": true, "kinetic_energy": "Al 84%, Se 16%", "motion": "stretches Al–Se"}, {"frequency_cm-1": 396, "symmetry": "B2 (∥ b)", "relative_intensity": 7, "raman_active": true, "kinetic_energy": "Al 83%, Se 17%", "motion": "stretches Al–Se"}]}, "structure": {"cell": {"a": 4.224, "b": 18.726, "c": 13.491}, "sites": [["Ba", "4a", 0, 0.1154, 0], ["Ba", "4a", 0, 0.1285, 0.3563], ["Bi", "4a", 0, 0.2039, 0.6538], ["Al", "4a", 0, 0.4461, 0.2657], ["Se", "4a", 0, 0.0299, 0.6722], ["Se", "4a", 0, 0.2911, 0.0091], ["Se", "4a", 0, 0.321, 0.3117], ["Se", "4a", 0, 0.3488, 0.6764], ["Se", "4a", 0, 0.4944, 0.9188]], "relaxed_in": "r²SCAN+rVV10", "starting_structure": "a calculated one from the Alexandria database"}, "ground_state": {"method": "r²SCAN+rVV10", "program": "dft", "energy_above_hull_meV_per_atom": 0, "magnetic_order": "none"}, "notes_on_the_results": {"notes": ["The Born charges, as means over directions and each element's atoms, are 2.80 for Ba, 4.36 for Bi, 2.34 for Al and −2.46 for Se. A line's dipole needn't follow from the mean Born charges, since their principal values run from 2.90 to 6.08 for Bi, from 1.52 to 2.91 for Al and from −4.18 to −1.30 for Se."]}, "run_times": {"this_property": ["r²SCAN+rVV10 finite-difference Γ-point phonons with their ground state (18 atoms, 40 k-points): 4.5 min on 16 vCPUs (Intel Xeon).", "r²SCAN DFPT permittivity and Born charges with their ground state (18 atoms, 40 k-points, further k-points of its own for the field's response): 81 s on 16 vCPUs (AMD EPYC).", "Together these used 94 vCPU-minutes."]}}